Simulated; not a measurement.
{"title": "On NiF₂(110), one Ni atom takes 1 Br in exchange for the surface's halide", "sort": "ligand exchange", "process": "A model of a step in thermal atomic layer etching. Materials and reagents are varied systematically, so this pair needn't be a known or workable etch.", "surface": "NiF₂(110). The reacting atom is one of the top Ni atoms, chosen for its low coordination. It starts with 5 F as neighbours, of which no F is terminal.", "notation": "Each energy is that of its equation's right side less the left, so it's negative where energy is released. What isn't in square brackets is a gas.", "series": [{"series": "On fluorides and fluorinated surfaces, a metal atom takes 1 Br in exchange for the surface's halide", "what_changes": "the surface", "here": "NiF₂(110)"}, {"series": "On the (110) face of a rutile difluoride, a metal atom takes 1 Br in exchange for the surface's halide", "what_changes": "the compound", "here": "NiF₂"}, {"series": "On NiF₂(110), one Ni atom takes 1 of an anionic ligand in exchange for the surface's halide", "what_changes": "the ligand", "here": "Br"}, {"series": "On NiF₂(110), one Ni atom takes one Br after another", "what_changes": "their number", "here": 1}], "method": {"slab": "The slab was cut from the crystal, at r²SCAN+rVV10's lattice, as a stoichiometric and nonpolar one whose ending the learned potential PET-MAD chose. Both its sides were relaxed in r²SCAN+rVV10 before its lowest atoms were held. Its ions start in high spin, in an antiferromagnetic order. The searches for lower electronic states keep that order, and no Hubbard U is used. For this record DFT relaxed all but the 30 held atoms of the slab's 108 (Ni₃₆F₇₂), in a periodic cell of 11.26 by 11.26 Å at 109° (1.20 nm²) that is 30 Å high.", "dft": "Plane-wave PAW DFT in our DFT code, with a cutoff of 570 eV (around which the plane waves fade out), the Γ point alone, Gaussian smearing of 0.02 eV and a dipole correction. Each gas is one molecule in a box, at the same cutoff. Structures were converged on r²SCAN+rVV10's own forces, to 0.03 eV/Å unless a doubt says otherwise, by our optimiser, in which a learned potential only chooses the next point. Each energy is then a single point with a search for lower electronic states, magnetic ones included. The values in HSE06-D3(BJ), rev-vdW-DF2, RPBE and ωB97M-V are such single points on r²SCAN+rVV10's structures, and not those methods' own minima or saddles. RPBE has no dispersion term, so can put a state that dispersion binds, as it does a large adsorbed molecule, far too high.", "search": "Each changed surface was searched with the potential PET-MAD-S 1.6, learned from r²SCAN without spin, with D3(BJ) added, in 144 to 528 relaxations from random starts, short hot dynamics, ligands placed anew and hops of anions. That potential was shown Mg in place of Ni, and Zn for the reacting atom. The lowest forms were then annealed and ranked again by a second learned potential, for further starts. Only forms in which every ligand is whole and bonded to the reacting atom, and no other metal atom has moved by over 1.6 Å, were counted. Those counts include a deeper search, from new starts and with more moves of anions, for the surface without its Ni atom and 2 F. The vacancy was also searched without the limit on moves. More starts were then made from these states' forms and their relatives' (with other ligands, or more or fewer, on this slab or a like one), and most were first relaxed and ranked with a second learned potential. Such a start led DFT to the given form of [the surface without its Ni atom and 2 F]. This record's counts and times leave out that ranking, and the starts that weren't kept. Molecules' shapes and spins were searched with the learned potential OrbMol-v2. DFT relaxed the lowest one or few of each, and its own lowest is given. A lower form may exist.", "crystal": "The bulk crystal is NiF₂ in the space group P4_2/mnm, relaxed in r²SCAN+rVV10, with a 5×5×7 mesh of k-points. It starts as an antiferromagnet, and its largest moment in μB ends at 1.8 in HSE06-D3(BJ), 1.6 in RPBE, 1.6 in rev-vdW-DF2, 1.7 in r²SCAN+rVV10 and 1.8 in ωB97M-V."}, "known_errors": ["This sort missed our check against the temperatures at which chlorosilanes and TiCl₄ begin to etch fluoride powders, which tests only an order. Over 17 cases, the energy of an atom's whole removal from one flat face in r²SCAN+rVV10 put 28 of 38 like pairs (74%) in the measured order, where the mark was 75% and chance gives 50%. Those cases rest on seven slabs, and no other ligand or sort of surface was tested.", "A search with twice the effort and another seed led DFT to a form of one of the changed surfaces over 0.1 eV lower in 11 of 46 repeated cases (by up to 1.33 eV). Those repeats were made without any deeper search. On halides, slabs with 1.5 to 2.1 times the atoms changed 12 cases' energies by 0.076 eV on average (2.1% of their mean size), and by at most 0.22. VASP, on the same structures and where it found the same total moments, changed 26 cases' energies by 0.035 eV on average (1.3% of their mean size), and by at most 0.18. A finer k-mesh changed 24 cases' energies by 0.007 eV on average (0.2% of their mean size), and by at most 0.08.", "With two or more ligands on the atom, one search alone can miss a far lower form. ", "Molecules and crystals passed our check of the changes between like cases, against measured or tabulated enthalpies, which include the vibrations that these energies lack. r²SCAN+rVV10's mean errors, with their shares of the enthalpies' mean size, were 0.17 eV (5%) for 19 sublimations of halides, 0.10 eV (9%) for 13 gaseous dimers and adducts, 0.31 eV (33%) for 9 gas reactions that each exchange two to four F for Cl (half of it from InF₃ alone) and 0.33 eV (35%) for 4 reactions that form gaseous acetylacetonates. In the first two groups its values mostly lie above the enthalpies. On r²SCAN+rVV10's structures the four shares were 4, 8, 50 and 52% in HSE06-D3(BJ); 11, 10, 39 and 46% in rev-vdW-DF2; 43, 42, 41 and 53% in RPBE; 4, 5, 35 and 24% in ωB97M-V.", "Energies are electronic ones, extrapolated to no smearing, with no zero-point, thermal or entropy terms and no spin–orbit coupling. They hold for this slab and coverage, and the slab's size wasn't varied for this case.", "These are differences between minima. No barrier was calculated, nor any decomposition of the ligands, and each gas is the one written molecule, though some would condense or form larger ones."], "values": [{"quantity": "energy to take up the last ligand from its acid", "definition": "[the starting surface] + HBr → [the surface with 1 Br on its Ni atom and 1 F fewer] + HF", "eV": {"r²SCAN+rVV10": 0.01, "HSE06-D3(BJ)": -0.03, "rev-vdW-DF2": -0.19, "RPBE": 0.16, "ωB97M-V": 0.03}, "agreement": "The 4 methods with dispersion lie on both sides of zero, and span 0.22 eV."}, {"quantity": "energy for the atom to leave with its ligands", "definition": "[the surface with 1 Br on its Ni atom and 1 F fewer] → [the surface without its Ni atom and 2 F] + NiFBr", "eV": {"r²SCAN+rVV10": 4.79, "HSE06-D3(BJ)": 4.35, "rev-vdW-DF2": 3.46, "RPBE": 1.77, "ωB97M-V": 4.78}, "agreement": "The 4 methods with dispersion agree on the sign, and span 1.33 eV, or 28% of r²SCAN+rVV10's value. RPBE, without dispersion, has the same sign as r²SCAN+rVV10."}, {"quantity": "energy for the atom to leave as its plain halide", "definition": "[the starting surface] → [the surface without its Ni atom and 2 F] + NiF₂", "eV": {"r²SCAN+rVV10": 5.49, "HSE06-D3(BJ)": 5.05, "rev-vdW-DF2": 3.97, "RPBE": 2.62, "ωB97M-V": 5.47}, "agreement": "The 4 methods with dispersion agree on the sign, and span 1.52 eV, or 28% of r²SCAN+rVV10's value. RPBE, without dispersion, has the same sign as r²SCAN+rVV10."}, {"quantity": "energy of the whole removal from this site", "definition": "[the starting surface] + HBr → [the surface without its Ni atom and 2 F] + NiFBr + HF", "eV": {"r²SCAN+rVV10": 4.8, "HSE06-D3(BJ)": 4.33, "rev-vdW-DF2": 3.27, "RPBE": 1.93, "ωB97M-V": 4.81}, "agreement": "The 4 methods with dispersion agree on the sign, and span 1.54 eV, or 32% of r²SCAN+rVV10's value. RPBE, without dispersion, has the same sign as r²SCAN+rVV10."}, {"quantity": "energy of the vacancy's healing", "definition": "[the surface without its Ni atom and 2 F] → [the surface without its Ni atom and 2 F, with its other metal atoms free to change sites]", "eV": {"HSE06-D3(BJ)": -0.96, "rev-vdW-DF2": -0.67, "RPBE": -0.61, "ωB97M-V": -1.03}}, {"quantity": "energy of the whole removal from the bulk crystal", "definition": "[one Ni atom's share of the bulk crystal] + HBr → NiFBr + HF", "eV": {"r²SCAN+rVV10": 2.83, "HSE06-D3(BJ)": 2.51, "rev-vdW-DF2": 1.75, "RPBE": 0.84, "ωB97M-V": 2.82}, "agreement": "The 4 methods with dispersion agree on the sign, and span 1.08 eV, or 38% of r²SCAN+rVV10's value. RPBE, without dispersion, has the same sign as r²SCAN+rVV10."}], "notes": ["In the search for the surface with 1 Br on its Ni atom and 1 F fewer, DFT met a form 0.43 eV lower in which a ligand was no longer bonded to the reacting atom. That form was passed over, so the state may be metastable.", "In rev-vdW-DF2 a slab has next to no gap where r²SCAN+rVV10 gives it one, so those values are less sure.", "The energies of leaving and removal are to the vacancy at the atom's own site. Adding the energy of healing gives them once its neighbours have moved.", "HSE06-D3(BJ)'s values are less sure, since the program warned of the surface without its Ni atom and 2 F (dispersion reference change)."], "states": {"about": "All of these are r²SCAN+rVV10's, unless a key names another method. An atom's number is its place in the cell, and a bonded neighbour is any atom within about 1.3 times the sum of the covalent radii. Atoms' moments are Hirshfeld's. A slab's gap and edges are those of the whole thin slab at its k-points, surface states and underside included, so they aren't the material's own. Where a molecule has no bound empty level, its LUMO is a state of its box. The dipole is the whole cell's, and is positive where its positive end is on top. Numbers differ from state to state. Positions are those of the reacting atom, its ligands and their bonded neighbours, or of the atoms around a vacancy, with the vacuum along +z.", "each": [{"state": "the starting surface", "formula": "Ni₃₆F₇₂", "bonded_neighbours_Å": {"Ni36": "F79 1.94, F92 1.97, F89 1.97, F96 1.97, F82 1.97"}, "bonds_that_tie_it_to_the_surface_Å": {"Ni36": [1.94, 1.97, 1.97, 1.97, 1.97]}, "bader_charges_e": {"Ni36": 1.47}, "moments_muB": {"cell": 0.0, "Ni36": 1.75, "sizes on the other Ni": "1.72 to 1.75"}, "gap_eV": {"r²SCAN+rVV10": 1.68, "HSE06-D3(BJ)": 4.32}, "band_edges_from_the_vacuum_eV": {"r²SCAN+rVV10": {"highest_filled": -7.09, "lowest_empty": -5.41}, "HSE06-D3(BJ)": {"highest_filled": -8.61, "lowest_empty": -4.3}}, "dipole_e_Å": 0.01, "positions_Å": "Ni36 -0.57 4.46 13.76; F79 -0.59 4.43 11.82; F82 -2.53 4.34 13.92; F89 1.39 4.58 13.86; F92 -1.09 6.36 13.86; F96 -0.04 2.57 13.92"}, {"state": "the surface with 1 Br on its Ni atom and 1 F fewer", "formula": "Ni₃₆BrF₇₁", "other_starts_relaxed_by_dft_lie_higher_by_eV": [0.48, 0.48], "bonded_neighbours_Å": {"Ni36": "F92 1.95, F79 1.96, F89 1.99, F82 2.01, Br108 2.40"}, "bonds_that_tie_it_to_the_surface_Å": {"Ni36": [1.95, 1.96, 1.99, 2.01]}, "ligands'_bonds_to_metal_atoms_Å": ["Br: Br108–Ni19 2.53, Br108–Ni35 2.40, Br108–Ni36 2.40"], "rise_from_its_starting_place_Å": 0.02, "bader_charges_e": {"Ni36": 1.36, "Br108": -0.43}, "moments_muB": {"cell": 0.0, "Ni36": 1.72, "sizes on the other Ni": "1.70 to 1.75"}, "gap_eV": {"r²SCAN+rVV10": 1.48, "HSE06-D3(BJ)": 4.19}, "band_edges_from_the_vacuum_eV": {"r²SCAN+rVV10": {"highest_filled": -7.01, "lowest_empty": -5.53}, "HSE06-D3(BJ)": {"highest_filled": -8.55, "lowest_empty": -4.36}}, "dipole_e_Å": 0.07, "positions_Å": "Ni19 -1.23 0.90 13.93; Ni35 2.06 2.83 13.78; Ni36 -0.48 4.64 13.78; F79 -0.62 4.39 11.85; F82 -2.46 4.45 14.04; F89 1.49 4.72 13.51; F92 -1.05 6.49 13.60; Br108 0.07 2.72 15.11"}, {"state": "HBr", "formula": "HBr", "bonded_neighbours_Å": {"H1": "Br2 1.42"}, "bader_charges_e": {"H1": 0.13, "Br2": -0.13}}, {"state": "HF", "formula": "HF", "bonded_neighbours_Å": {"H1": "F2 0.92"}, "bader_charges_e": {"H1": 0.72, "F2": -0.72}}, {"state": "the surface without its Ni atom and 2 F", "formula": "Ni₃₅F₇₀", "other_starts_relaxed_by_dft_lie_higher_by_eV": [0.14, 0.14, 0.57], "bonded_neighbours_Å": {"F78": "Ni16 1.91, Ni18 1.91", "F91": "Ni27 1.89, Ni30 1.90", "F88": "Ni25 1.89, Ni35 1.90", "F81": "Ni21 1.89, Ni30 1.90", "F95": "Ni19 1.89, Ni35 1.90", "Ni27": "F91 1.89, F98 1.91, F92 1.96, F89 2.01, F90 2.06", "Ni25": "F88 1.89, F97 1.91, F86 1.96, F89 2.01, F87 2.06", "Ni21": "F81 1.89, F96 1.91, F83 1.96, F80 2.01, F82 2.06"}, "moments_muB": {"cell": -2.0, "sizes on the other Ni": "1.72 to 1.76"}, "gap_eV": {"r²SCAN+rVV10": 1.38, "HSE06-D3(BJ)": 4.0}, "dipole_e_Å": 0.45, "positions_Å": "Ni21 -3.81 2.78 13.78; Ni25 2.66 6.13 13.78; Ni27 -0.04 8.06 13.78; F78 -0.59 4.43 11.79; F81 -2.70 4.29 13.97; F88 1.55 4.61 13.94; F91 -1.11 6.51 13.94; F95 -0.04 2.39 13.97"}, {"state": "NiFBr", "formula": "NiBrF", "bonded_neighbours_Å": {"Ni1": "F2 1.71, Br3 2.16"}, "bader_charges_e": {"Ni1": 1.05, "F2": -0.64, "Br3": -0.41}, "moments_muB": {"molecule": 2.0, "Ni1": 1.59, "Br3": 0.24, "F2": 0.17}, "homo_lumo_gap_eV": {"r²SCAN+rVV10": 2.18, "HSE06-D3(BJ)": 4.01}, "positions_Å": "Ni1 7.89 8.13 8.15; F2 7.04 9.07 9.30; Br3 8.97 6.93 6.71"}, {"state": "NiF₂", "formula": "NiF₂", "bonded_neighbours_Å": {"Ni1": "F3 1.70, F2 1.70"}, "bader_charges_e": {"Ni1": 1.26, "F3": -0.63}, "moments_muB": {"molecule": 2.0, "Ni1": 1.64, "F2": 0.18, "F3": 0.18}}, {"state": "the surface without its Ni atom and 2 F, with its other metal atoms free to change sites", "formula": "Ni₃₅F₇₀", "other_starts_relaxed_by_dft_lie_higher_by_eV": [0.0], "bonded_neighbours_Å": {"Ni27": "F91 1.92, F78 1.94, F81 1.98, F99 1.99, F97 2.00", "F78": "Ni27 1.94, Ni16 2.00, Ni18 2.00", "F91": "Ni27 1.92, Ni30 1.92", "F81": "Ni30 1.97, Ni27 1.98, Ni21 2.00", "Ni35": "F74 1.94, F85 1.96, F99 1.96, F93 1.99, F97 1.99", "Ni19": "F95 1.92, F98 1.96, F80 2.02, F94 2.04, F64 2.05, F99 2.05", "Ni25": "F89 1.89, F88 1.92, F86 1.97, F87 2.02, F97 2.03", "F88": "Ni25 1.92, Ni23 1.96"}, "moments_muB": {"cell": -2.0, "sizes on the other Ni": "1.72 to 1.77"}, "gap_eV": {"r²SCAN+rVV10": 1.51, "HSE06-D3(BJ)": 4.19}, "dipole_e_Å": 0.5}]}, "run_times": ["r²SCAN+rVV10 relaxation in our DFT code, with the learned potential PET-MAD choosing the steps, 11 runs (105 to 108 atoms): 235 to 772 s each on 16 vCPUs (AMD EPYC, AMD EPYC 9755, Intel Xeon).", "r²SCAN+rVV10 single point in our DFT code, with a search for lower electronic states, 11 runs (105 to 108 atoms): 169 to 336 s each on 16 vCPUs (AMD EPYC, AMD EPYC 9755, Intel Xeon, Intel Xeon 6975P-C).", "search for low forms with the learned potential PET-MAD and D3(BJ), 6 runs (105 to 108 atoms): 987 to 3,221 s each on 16 vCPUs (AMD EPYC, Intel Xeon).", "rev-vdW-DF2 single point in our DFT code, with a search for lower electronic states, 4 runs (105 to 108 atoms): 118 to 186 s each on 16 vCPUs (AMD EPYC, AMD EPYC 9755, Intel Xeon).", "RPBE single point in our DFT code, with a search for lower electronic states, 4 runs (105 to 108 atoms): 66 to 189 s each on 16 vCPUs (AMD EPYC 9755, AMD EPYC 9R45, Intel Xeon).", "HSE06-D3(BJ) single point in our DFT code, with a search for lower electronic states, 2 runs (105 to 108 atoms): 355 to 1,352 s each on 16 vCPUs (AMD EPYC, Intel Xeon).", "ωB97M-V single point in our DFT code, with a search for lower electronic states, 2 runs (105 to 108 atoms): 1,122 to 6,798 s each on 16 vCPUs (AMD EPYC, Intel Xeon).", "anneals by molecular dynamics, and relaxations with a learned potential, and not DFT, 3 runs (105 to 108 atoms): 102 to 120 s each on one shared H100.", "HSE06-D3(BJ) single point in our DFT code, with a search for lower electronic states, 2 runs (105 to 108 atoms): 24 to 25 s each on one H100.", "ωB97M-V single point in our DFT code, with a search for lower electronic states, 2 runs (105 to 108 atoms): 47 to 49 s each on one H100.", "search for a molecule's low forms with the learned potential OrbMol-v2, 4 runs (2 to 3 atoms): 9 to 19 s each on 8 vCPUs (AMD EPYC, Intel Xeon).", "r²SCAN+rVV10 relaxation of a molecule in our DFT code, with the learned potential OrbMol-v2 choosing the steps, 4 runs (2 to 3 atoms): 12 to 290 s each on 16 vCPUs (AMD EPYC).", "r²SCAN+rVV10 single point of a molecule in our DFT code, with a search for lower electronic states, 4 runs (2 to 3 atoms): 32 to 239 s each on 8 vCPUs (AMD EPYC, AMD EPYC 9755).", "rev-vdW-DF2 single point of a molecule in our DFT code, with a search for lower electronic states, 4 runs (2 to 3 atoms): 18 to 46 s each on 8 vCPUs (AMD EPYC, Intel Xeon).", "RPBE single point of a molecule in our DFT code, with a search for lower electronic states, 4 runs (2 to 3 atoms): 9 to 48 s each on 8 vCPUs (AMD EPYC, AMD EPYC 9755).", "HSE06-D3(BJ) single point of a molecule in our DFT code, with a search for lower electronic states, 2 runs (2 atoms): 19 to 21 s each on 8 vCPUs (AMD EPYC).", "ωB97M-V single point of a molecule in our DFT code, with a search for lower electronic states, 2 runs (2 atoms): 59 to 66 s each on 8 vCPUs (AMD EPYC).", "HSE06-D3(BJ) single point of a molecule in our DFT code, with a search for lower electronic states (3 atoms): 13 s on one H100.", "ωB97M-V single point of a molecule in our DFT code, with a search for lower electronic states (3 atoms): 22 s on one H100.", "HSE06-D3(BJ) single point of a molecule in our DFT code, with a search for lower electronic states (3 atoms): 16 s on one H200.", "ωB97M-V single point of a molecule in our DFT code, with a search for lower electronic states (3 atoms): 18 s on one H200.", "r²SCAN+rVV10 single point of the bulk crystal in our DFT code, with a search for lower electronic states (6 atoms): 13 s on 16 vCPUs (Intel Xeon).", "rev-vdW-DF2 single point of the bulk crystal in our DFT code, with a search for lower electronic states (6 atoms): 5 s on 16 vCPUs (AMD EPYC).", "RPBE single point of the bulk crystal in our DFT code, with a search for lower electronic states (6 atoms): 11 s on 16 vCPUs (AMD EPYC).", "HSE06-D3(BJ) single point of the bulk crystal in our DFT code, with a search for lower electronic states (6 atoms): 12 s on one H100.", "ωB97M-V single point of the bulk crystal in our DFT code, with a search for lower electronic states (6 atoms): 13 s on one H100."]}